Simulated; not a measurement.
{"formula": "TiNb4Mn5", "space_group": "P4/mmm", "property": "plasma frequency and Fermi velocity", "method": {"name": "r²SCAN", "program": "The DFT code and BoltzTraP2 26.3.1", "known_error": "In our tests on 28 metals, its plasma frequencies missed the measured ones by 13% in the median and were mostly too high, most of all in the magnets Fe and FeSn, at 1.7 and 2.6 times the measured."}, "notes": ["BoltzTraP2 interpolated the bands from 2384 irreducible k-points. The sums over the Fermi surface are at 300 K, without spin–orbit coupling. The plasma frequency is Drude's, unscreened. All electrons are taken to have one mean free path λ, which isn't calculated. Correlations that make electrons heavier are left out."], "values": {"plasma_frequency_eV": 4.67, "rms_fermi_velocity_1e5_m_per_s": 5.95, "resistivity_times_mean_free_path_1e-16_ohm_m2": 14.4, "lowest_plasma_frequency_eV": 4.24, "highest_plasma_frequency_eV": 4.88, "resistivity_times_mean_free_path_along_best_axis_1e-16_ohm_m2": 13.7, "resistivity_times_mean_free_path_along_worst_axis_1e-16_ohm_m2": 16.2}, "structure": {"cell": {"a": 3.036, "c": 15.151}, "sites": [["Ti", "1a", 0, 0, 0], ["Nb", "2g", 0, 0, 0.1958], ["Nb", "2g", 0, 0, 0.3986], ["Mn", "1d", 0.5, 0.5, 0.5], ["Mn", "2h", 0.5, 0.5, 0.0993], ["Mn", "2h", 0.5, 0.5, 0.2994]], "relaxed_in": "r²SCAN", "starting_structure": "a calculated one from the Alexandria database"}, "ground_state": {"method": "r²SCAN", "program": "dft", "energy_above_hull_meV_per_atom": 56, "magnetic_order": "none"}, "notes_on_the_results": {"notes": ["The plasma frequency is 4.88 eV in the ab plane and 4.24 along c, with a root mean square of 4.67. On their own k-mesh, these sums have 0.33 states per eV and atom at the Fermi level.", "The resistivity times λ is 13.7 × 10⁻¹⁶ Ω m² in the ab plane and 16.2 along c, with a harmonic mean of 14.4."]}, "run_times": {"this_property": ["r²SCAN single point with band energies (10 atoms, 324 k-points, bands at 63 k-points): 17 s on 4 vCPUs (AMD EPYC).", "r²SCAN single point with band energies, 9 runs (10 atoms, 324 k-points): from 8 s (bands at 144 k-points) to 30 s (bands at 1,192 k-points) on 16 vCPUs (AMD EPYC), summing to 2.8 min.", "BoltzTraP2, band interpolation and Boltzmann transport, 5 runs (10 atoms, 8 bands): from 6 s (63 irreducible k-points) to 40 s (2,384 irreducible k-points) on 4 vCPUs (AMD EPYC), summing to 69 s.", "Together these used 51 vCPU-minutes."]}}